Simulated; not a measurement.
{"series": "Guests put into the same voids of amorphous Ru₅₀Zr₅₀, in which only the guest changes", "guest": "Mg", "host": "amorphous Ru₅₀Zr₅₀", "what": "One extra Mg atom, put in turn into each cell's roomiest void and the roomiest that lies 4.5 Å or more from that, and the lowest way that was found out of the place in which it comes to rest. That can be the site of a host atom, which it has pushed away. These are single hops, often uphill or with neighbours moving too, and not a path across the film.", "method": "Plane-wave PAW DFT in our DFT code, in neutral cells at the host's own lattice, with a Gaussian smearing of 0.1 eV and no vibrational terms. r²SCAN relaxed the atoms to about 0.025 eV/Å, and ran climbing-image elastic bands to 0.06, at the one k-point (¼, ¼, ¼) and without the program's default test that a top has only one unstable direction. Its energies are single points with a search for lower electronic states, on a shifted 2×2×2 mesh, with a smooth cutoff centred on 510 eV, and are extrapolated to no smearing. PBEsol and RPBE have the same structures, scaled to the host's volume in that functional, with no relaxation or search of their own, so a very low barrier can come out negative. They start from r²SCAN's state, or for a foreign guest from V to Ni afresh, with a moment on it.", "search": "The learned potential PET-MAD-S 1.6 let the guest fall, up to six times, to any lower state that it found within 2 Å or behind a barrier under 0.3 eV. It then pulled it in up to 16 directions until it rested in a well 2 Å or more away, and relaxed up to six of those paths. r²SCAN ran up to four of the lowest. From r²SCAN's start, another learned potential then made bands to up to 32 points around the guest, and r²SCAN ran up to three of the lowest. Where r²SCAN met a lower start, both searches proposed again from there, for up to six rounds in all. r²SCAN's lowest band from the last start that moves the guest 1.8 Å or more is given, with any that ends in a well preferred.", "definitions": "The solution energy is the cell's with the guest, less the host's and that of an atom of the guest's element. Where the host relaxed to a lower state once the guest was taken out, that state is the reference (host_settled_by_eV). The barrier is the path's top over its start, and the top over the element is the sum of those two. Any settling of the glass along the path counts in its top and end. An element's reference is its crystal, relaxed in each functional: hexagonal close-packed Mg. A rate is (kT/h) exp(−barrier/kT), with that prefactor assumed, for a guest that is already at the start. It ignores the hop back, and so is no rate of diffusion. Neighbours lie within 0.45 Å of the sum of the two covalent radii. Charges and volumes are Bader's, and are null where the program warned of unstable basins at or beside the guest, and for Be, whose charges proved erratic. Moments are Hirshfeld's, and in a host that is otherwise no magnet a small one on the cell alone may be an artefact. atoms_near lists those within 3.6 Å of the guest, by their x, y and z from it in Å. band is at the one k-point, and gives each image's distance of the guest from its start in Å, and its energy in eV. Of the other bands, an unfinished one was usually stopped as too high, so its top is no saddle, and one to no well ends under 0.05 eV below its top. band's_warnings are the program's own codes. estimated_change_at_a_relaxed_volume_eV comes from the pressures and the bulk modulus, and isn't included in any value.", "lab_check": "This missed its check. In 16 scored cases in glasses of metals alone, the main method's mean barrier was on average 48% from the measured activation energy of diffusion (Hahn et al., 1987; Dörner and Mehrer, 1991; Sharma et al., 1994; Faupel et al., 2003; Rigoni et al., 2024), and too low in all, where our mark was 20%. So these single hops' barriers and rates shouldn't be taken for those of long-range diffusion. Changes between guests in one glass were off by a mean of 0.18 eV, or 65% of their measured size, and 8 of the 8 over 0.3 eV had the right sign. Ag's mean barrier in CuZr was 32% over a doubtful measurement that we had set aside beforehand. No solution energy was checked.", "known_errors": "Sites differ, so in nitrides and carbides a case's mean solution energy has a standard error of about 0.24 eV (34% of its typical size), and its mean barrier one of 0.23 eV (18%). In other hosts those are 0.16 eV (26%) and 0.18 eV (16%). A missed path leaves a barrier too high, and a missed site leaves a solution energy too high and usually its barrier too low. A settling of the glass that no run exposed counts as binding, and leaves a solution energy too low. The later rounds of the search lowered the first round's top by over 0.1 eV in 161 of 791 voids. In 5% of hops the motion across the top is chiefly the host's, so the barrier of the guest's own step may differ. In 15 cases, a search twice as hard from another seed moved 90 solution energies by a mean of 0.24 eV (31% of their mean size): 22 down and 14 up by over 0.1 eV, and at worst by 2.0. It moved 88 barriers by a mean of 0.29 eV (22% of their mean size): 22 down and 24 up by over 0.1 eV, and at worst by 2.5. It moved those 15 cases' mean barriers by a mean of 0.16 eV (12% of their mean size). Going from the one k-point to the mesh moved 1309 barriers of voids and vacancies by a mean of 0.05 eV (5% of their mean size), and a 3×3×3 mesh then moved 16 voids' barriers by a mean of 0.02 eV (1% of their mean size). VASP's r²SCAN, on the same structures, differed from 23 barriers by a mean of 0.005 eV (0.5% of their mean size). The test of a top's order left 13 voids' barriers unchanged, 12 of them in metallic glasses. Three more, in trial cells of nitrides, gave no comparison, as the repeat found a lower start. No larger cell was tried.", "the_host": {"cells": "3 periodic cells with no surface, chosen from four or five for a low energy and no strong Bragg peak, though so small a cell can be partly ordered or demixed. Learned potentials quenched them from the melt (NEP89, under 1 GPa, at about 7 and 30 K/ps; PET-MAD-S 1.6 at about 50 K/ps). The learned PET-MAD-S 1.6 annealed each briefly and kept whichever of 570 or more local disturbances, swaps of unlike atoms among them, lowered it, and r²SCAN relaxed it to about zero stress. Such a glass can still settle further, and a deposited film can be more porous, less pure or crystalline.", "atoms_in_a_cell": {"Ru": 50, "Zr": 50}, "in_r²SCAN_without_spin": {"density_g_cm3": 8.82, "one_cell's_rough_bulk_modulus_GPa": 170, "states_at_the_Fermi_level_per_eV_and_atom": 0.71}}, "over_the_voids": {"solution_energy_eV": {"count": 6, "mean": {"r²SCAN": 0.49, "PBEsol": 0.41, "RPBE": 0.43}, "r²SCAN's_range": [0.17], "r²SCAN's_standard_error": 0.12, "methods'_agreement_beyond_0.05_eV": {"on_each_member's_sign": {"agree": 5, "disagree": 0, "too_close_to_tell": 1}, "on_each_pair's_order": {"agree": 13, "disagree": 0, "too_close_to_tell": 2}}}, "barrier_eV": {"count": 6, "mean": {"r²SCAN": 1.24, "PBEsol": 1.26, "RPBE": 1.18}, "r²SCAN's_range": [2.16], "r²SCAN's_standard_error": 0.27, "methods'_agreement_beyond_0.05_eV": {"on_each_member's_sign": {"agree": 6, "disagree": 0}, "on_each_pair's_order": {"agree": 14, "disagree": 0, "too_close_to_tell": 1}}}, "top_over_the_element_eV": {"count": 6, "mean": {"r²SCAN": 1.73, "PBEsol": 1.67, "RPBE": 1.61}, "r²SCAN's_range": [1.26, 2.32], "r²SCAN's_standard_error": 0.17, "methods'_agreement_beyond_0.05_eV": {"on_each_member's_sign": {"agree": 6, "disagree": 0}, "on_each_pair's_order": {"agree": 12, "disagree": 1, "too_close_to_tell": 2}}}}, "voids": [{"cell": 1, "took_the_site_of_a_host_atom": "Ru", "doubts": ["Some of these results are doubtful; see the notes after them."], "solution_energy_eV": {"r²SCAN": 0.17, "PBEsol": 0.01, "RPBE": 0.07}, "barrier_eV": {"r²SCAN": 2.16, "PBEsol": 2.25, "RPBE": 2.08}, "top_over_the_element_eV": {"r²SCAN": 2.32, "PBEsol": 2.26, "RPBE": 2.15}, "end_over_start_eV": {"r²SCAN": 2.11, "PBEsol": 2.19, "RPBE": 2.05}, "log10_of_the_hop's_rate_per_s": {"100 °C": {"r²SCAN": -16.3, "PBEsol": -17.5, "RPBE": -15.2, "spread": 2.3}, "400 °C": {"r²SCAN": -3.0, "PBEsol": -3.7, "RPBE": -2.4, "spread": 1.3}}, "in_r²SCAN": {"start's_distance_from_the_void_Å": 1.6, "at_the_start": {"neighbours": {"Ru": {"count": 4, "shortest_Å": 2.64, "mean_Å": 2.78}, "Zr": {"count": 6, "shortest_Å": 2.98, "mean_Å": 3.03}}, "charge_e": 1.47, "volume_Å³": 6.2, "moment_μB": 0.0, "atoms_near": "Ru -0.25 -2.47 0.90; Ru -2.36 0.85 -1.04; Ru -0.64 2.79 0.24; Ru 1.68 -0.85 2.19; Zr 2.88 0.75 0.04; Zr 0.88 2.20 -1.87; Zr 0.95 -2.25 -1.78; Zr 0.68 1.67 2.44; Zr -2.05 -2.07 -0.88; Zr -2.70 0.05 1.46; Ru 2.57 -2.20 0.23; Ru 1.31 -0.27 -3.34"}, "host_atoms_displaced_over_1_Å_at_the_start": {"Ru": 1}, "rise_in_the_cell's_pressure_on_insertion_GPa": 1.62, "estimated_change_at_a_relaxed_volume_eV": {"solution_energy": -0.09, "barrier": -0.08}, "at_the_top": {"neighbours": {"Ru": {"count": 3, "shortest_Å": 2.57, "mean_Å": 2.65}, "Zr": {"count": 6, "shortest_Å": 2.78, "mean_Å": 3.05}}, "charge_e": 1.45, "volume_Å³": 6.5, "moment_μB": 0.0, "atoms_near": "Ru 1.92 1.64 -0.49; Ru -1.68 -0.88 -1.74; Zr 1.74 0.28 2.15; Ru -1.32 0.69 2.36; Zr -2.10 -1.62 0.95; Zr 1.55 -0.17 -2.43; Zr -2.64 1.62 0.09; Zr 0.18 2.86 1.62; Zr -1.11 1.63 -2.83; Ru 2.34 -2.26 1.52"}, "moving_most_across_the_top": "the guest", "at_the_end": {"neighbours": {"Ru": {"count": 3, "shortest_Å": 2.51, "mean_Å": 2.62}, "Zr": {"count": 7, "shortest_Å": 2.8, "mean_Å": 3.02}}, "charge_e": 1.4, "volume_Å³": 6.4, "moment_μB": 0.0}, "jump_Å": 2.72, "neighbours_left_behind": 5, "other_atoms_that_moved_over_1_Å": ["Ru 1.8", "Zr 1.1"], "band": [[0.0, 0.0], [0.1, 0.08], [0.4, 0.55], [1.0, 1.72], [1.9, 2.21], [2.4, 2.12], [2.7, 2.04]], "other_bands'_tops_eV": ["2.85", "1.32 (to no well)", "3.05 (unfinished)", "3.72 (unfinished)"], "moved_with_spin": false, "rise_in_the_cell's_pressure_from_start_to_top_GPa": 0.61}, "notes_on_the_results": {"doubts": ["The end lies under 0.05 eV below the top, on the band or in the single points, so the guest may fall straight back."]}}, {"cell": 1, "solution_energy_eV": {"r²SCAN": 0.68, "PBEsol": 0.61, "RPBE": 0.61}, "barrier_eV": {"r²SCAN": 0.96, "PBEsol": 0.97, "RPBE": 0.89}, "top_over_the_element_eV": {"r²SCAN": 1.64, "PBEsol": 1.58, "RPBE": 1.5}, "end_over_start_eV": {"r²SCAN": 0.27, "PBEsol": 0.24, "RPBE": 0.23}, "log10_of_the_hop's_rate_per_s": {"100 °C": {"r²SCAN": -0.1, "PBEsol": -0.2, "RPBE": 0.9, "spread": 1.1}, "400 °C": {"r²SCAN": 5.9, "PBEsol": 5.9, "RPBE": 6.5, "spread": 0.6}}, "in_r²SCAN": {"start's_distance_from_the_void_Å": 4.5, "at_the_start": {"neighbours": {"Ru": {"count": 6, "shortest_Å": 2.54, "mean_Å": 2.81}, "Zr": {"count": 5, "shortest_Å": 2.81, "mean_Å": 2.99}}, "charge_e": 1.52, "volume_Å³": 5.7, "moment_μB": 0.0, "atoms_near": "Ru 2.06 -0.29 1.45; Ru -2.66 0.52 0.43; Ru -0.55 1.49 -2.27; Ru -0.33 1.46 2.36; Zr -1.98 -1.00 -1.74; Ru 0.55 -2.59 1.20; Zr 2.04 -1.77 -1.29; Zr -1.16 2.78 0.00; Zr -0.99 -0.96 2.70; Ru -2.09 -2.21 0.61; Zr 2.76 1.34 -0.56; Ru 0.43 -1.02 -3.26; Ru -0.22 -3.25 -1.28"}, "host_atoms_displaced_over_1_Å_at_the_start": {"Zr": 1}, "rise_in_the_cell's_pressure_on_insertion_GPa": 1.53, "estimated_change_at_a_relaxed_volume_eV": {"solution_energy": -0.08, "barrier": -0.04}, "at_the_top": {"neighbours": {"Ru": {"count": 3, "shortest_Å": 2.44, "mean_Å": 2.78}, "Zr": {"count": 7, "shortest_Å": 2.7, "mean_Å": 3.05}}, "charge_e": 1.39, "volume_Å³": 6.6, "moment_μB": 0.0, "atoms_near": "Ru -1.27 -1.45 -1.49; Zr 1.90 1.86 0.50; Zr -2.32 -0.39 1.45; Ru -0.58 1.95 1.93; Zr 0.36 0.54 -2.85; Zr 2.28 -1.69 0.79; Ru 1.66 -1.92 -1.80; Zr 0.79 -0.04 3.07; Zr -2.75 0.66 -1.73; Zr -0.87 3.41 -0.33"}, "moving_most_across_the_top": "the guest", "at_the_end": {"neighbours": {"Ru": {"count": 4, "shortest_Å": 2.61, "mean_Å": 2.82}, "Zr": {"count": 6, "shortest_Å": 2.74, "mean_Å": 2.9}}, "charge_e": 1.43, "volume_Å³": 6.0, "moment_μB": 0.0}, "jump_Å": 4.35, "neighbours_left_behind": 8, "other_atoms_that_moved_over_1_Å": ["Zr 1.7", "Ru 1.2"], "band": [[0.0, 0.0], [0.4, 0.08], [0.9, 0.17], [1.4, 0.36], [1.9, 0.43], [2.3, 0.6], [2.9, 0.82], [3.4, 0.88], [3.9, 0.68], [4.2, 0.41], [4.3, 0.31]], "other_bands'_tops_eV": ["0.88", "1.30", "1.12 (unfinished)", "1.27 (unfinished)", "1.43 (unfinished)"], "moved_with_spin": false, "rise_in_the_cell's_pressure_from_start_to_top_GPa": 0.36}}, {"cell": 2, "solution_energy_eV": {"r²SCAN": 0.2, "PBEsol": 0.18, "RPBE": 0.15}, "barrier_eV": {"r²SCAN": 1.46, "PBEsol": 1.49, "RPBE": 1.38}, "top_over_the_element_eV": {"r²SCAN": 1.66, "PBEsol": 1.68, "RPBE": 1.53}, "end_over_start_eV": {"r²SCAN": 1.16, "PBEsol": 1.27, "RPBE": 1.13}, "log10_of_the_hop's_rate_per_s": {"100 °C": {"r²SCAN": -6.8, "PBEsol": -7.3, "RPBE": -5.8, "spread": 1.5}, "400 °C": {"r²SCAN": 2.3, "PBEsol": 2.0, "RPBE": 2.8, "spread": 0.8}}, "in_r²SCAN": {"start's_distance_from_the_void_Å": 1.4, "at_the_start": {"neighbours": {"Ru": {"count": 4, "shortest_Å": 2.66, "mean_Å": 2.84}, "Zr": {"count": 8, "shortest_Å": 2.82, "mean_Å": 3.13}}, "charge_e": 1.44, "volume_Å³": 6.3, "moment_μB": 0.0, "atoms_near": "Ru -0.93 2.46 0.44; Ru -2.14 -1.67 -0.56; Ru -0.74 -0.85 -2.54; Zr -1.76 0.10 2.20; Zr 0.87 -2.82 -0.08; Zr 2.17 0.07 -2.04; Zr 1.67 2.66 -0.10; Ru 0.55 -1.52 2.69; Zr -0.44 1.84 -2.60; Zr 2.84 -0.60 1.39; Zr 0.66 1.70 2.77; Zr -3.26 0.73 -0.44"}, "host_atoms_displaced_over_1_Å_at_the_start": {"Ru": 1}, "rise_in_the_cell's_pressure_on_insertion_GPa": 1.9, "estimated_change_at_a_relaxed_volume_eV": {"solution_energy": -0.12, "barrier": -0.03}, "at_the_top": {"neighbours": {"Ru": {"count": 4, "shortest_Å": 2.56, "mean_Å": 2.69}, "Zr": {"count": 5, "shortest_Å": 2.89, "mean_Å": 2.99}}, "charge_e": 1.44, "volume_Å³": 6.2, "moment_μB": 0.0, "atoms_near": "Ru 0.30 1.91 -1.68; Ru -1.24 -1.20 -1.94; Ru 1.83 -1.11 1.52; Zr -0.67 -2.77 0.45; Zr -1.38 1.32 2.19; Zr 1.65 2.06 1.27; Zr 1.65 -2.05 -1.41; Ru -2.87 -0.79 0.27; Zr -2.33 1.22 -1.85"}, "moving_most_across_the_top": "the guest", "at_the_end": {"neighbours": {"Ru": {"count": 5, "shortest_Å": 2.63, "mean_Å": 2.72}, "Zr": {"count": 5, "shortest_Å": 2.8, "mean_Å": 2.99}}, "charge_e": 1.49, "volume_Å³": 5.8, "moment_μB": 0.0}, "jump_Å": 2.31, "neighbours_left_behind": 5, "other_atoms_that_moved_over_1_Å": ["Zr 2.1", "Ru 1.5", "Ru 1.3", "Ru 1.2"], "band": [[0.0, 0.0], [0.1, 0.06], [0.2, 0.02], [0.4, 0.22], [0.6, 0.76], [0.8, 1.1], [1.3, 1.33], [1.8, 1.43], [2.1, 1.33], [2.2, 1.23], [2.3, 1.16]], "other_bands'_tops_eV": ["1.68", "1.76 (unfinished)", "1.81 (unfinished)", "1.81 (unfinished)", "2.39 (unfinished)", "2.71 (unfinished)"], "moved_with_spin": false, "rise_in_the_cell's_pressure_from_start_to_top_GPa": 0.25}}, {"cell": 2, "took_the_site_of_a_host_atom": "Zr", "solution_energy_eV": {"r²SCAN": 0.35, "PBEsol": 0.35, "RPBE": 0.27}, "barrier_eV": {"r²SCAN": 1.77, "PBEsol": 2.0, "RPBE": 1.8}, "top_over_the_element_eV": {"r²SCAN": 2.13, "PBEsol": 2.36, "RPBE": 2.07}, "end_over_start_eV": {"r²SCAN": 1.7, "PBEsol": 1.91, "RPBE": 1.71}, "log10_of_the_hop's_rate_per_s": {"100 °C": {"r²SCAN": -11.1, "PBEsol": -14.1, "RPBE": -11.4, "spread": 3.0}, "400 °C": {"r²SCAN": -0.1, "PBEsol": -1.8, "RPBE": -0.3, "spread": 1.7}}, "in_r²SCAN": {"start's_distance_from_the_void_Å": 1.8, "at_the_start": {"neighbours": {"Ru": {"count": 5, "shortest_Å": 2.91, "mean_Å": 3.07}, "Zr": {"count": 7, "shortest_Å": 2.89, "mean_Å": 3.13}}, "charge_e": 1.48, "volume_Å³": 6.5, "moment_μB": 0.0, "atoms_near": "Zr 1.79 -1.87 1.28; Ru 0.90 -2.07 -1.85; Zr -1.07 0.04 -2.78; Zr -2.26 1.55 1.18; Ru -0.23 -1.05 2.79; Ru 0.50 2.73 1.26; Zr 2.49 1.80 -0.34; Ru 1.48 0.86 -2.62; Zr -0.28 2.79 -1.53; Zr -2.03 -2.15 1.22; Ru -3.22 -0.34 -0.43; Ru -0.56 1.43 3.00; Zr 2.30 0.66 2.67"}, "host_atoms_displaced_over_1_Å_at_the_start": {"Ru": 1, "Zr": 2}, "rise_in_the_cell's_pressure_on_insertion_GPa": 1.82, "estimated_change_at_a_relaxed_volume_eV": {"solution_energy": -0.11, "barrier": -0.15}, "at_the_top": {"neighbours": {"Ru": {"count": 4, "shortest_Å": 2.51, "mean_Å": 2.82}, "Zr": {"count": 6, "shortest_Å": 2.83, "mean_Å": 3.13}}, "charge_e": 1.41, "volume_Å³": 6.8, "moment_μB": 0.0, "atoms_near": "Ru -1.72 -1.23 -1.35; Ru 1.33 0.10 2.25; Zr -0.05 2.38 1.53; Ru 2.28 1.68 0.47; Zr -1.68 1.47 -2.01; Zr -0.58 -2.92 0.41; Zr 2.43 -1.74 -0.57; Ru -3.03 1.09 0.54; Zr 1.32 2.39 -1.91; Ru 1.31 -2.36 2.10; Zr 1.02 -0.54 -3.37"}, "moving_most_across_the_top": "the guest", "at_the_end": {"neighbours": {"Ru": {"count": 4, "shortest_Å": 2.52, "mean_Å": 2.78}, "Zr": {"count": 6, "shortest_Å": 2.89, "mean_Å": 3.21}}, "charge_e": 1.44, "volume_Å³": 7.0, "moment_μB": 0.0}, "jump_Å": 2.34, "neighbours_left_behind": 6, "other_atoms_that_moved_over_1_Å": ["Zr 2.3", "Zr 1.9", "Ru 1.8", "Ru 1.8"], "band": [[0.0, 0.0], [0.3, 0.47], [0.4, 0.67], [0.3, 0.49], [0.1, 0.01], [0.4, 0.39], [0.7, 1.03], [1.1, 1.26], [1.3, 1.43], [1.9, 1.87], [2.3, 1.79]], "band's_warnings": ["neb_end_point"], "other_bands'_tops_eV": ["2.80 (unfinished)", "3.20 (unfinished)", "3.92 (unfinished)"], "moved_with_spin": false, "rise_in_the_cell's_pressure_from_start_to_top_GPa": 0.97}}, {"cell": 3, "solution_energy_eV": {"PBEsol": 0.73}, "barrier_eV": {"PBEsol": 0.36, "RPBE": 0.43}, "top_over_the_element_eV": {"PBEsol": 1.09, "RPBE": 1.26}, "end_over_start_eV": {"PBEsol": -0.24}, "log10_of_the_hop's_rate_per_s": {"100 °C": {"r²SCAN": 5.7, "PBEsol": 8.0, "RPBE": 7.1, "spread": 2.3}, "400 °C": {"r²SCAN": 9.1, "PBEsol": 10.5, "RPBE": 10.0, "spread": 1.4}}, "in_r²SCAN": {"start's_distance_from_the_void_Å": 0.6, "at_the_start": {"neighbours": {"Ru": {"count": 5, "shortest_Å": 2.49, "mean_Å": 2.71}, "Zr": {"count": 6, "shortest_Å": 2.74, "mean_Å": 2.9}}, "charge_e": 1.48, "volume_Å³": 5.3, "moment_μB": 0.0, "atoms_near": "Ru -2.14 0.11 -1.27; Ru 2.07 -1.49 0.40; Ru 0.99 1.29 2.14; Ru -1.22 -2.39 0.48; Zr 2.22 1.56 -0.37; Zr -0.13 -1.97 -1.96; Zr 0.30 -1.36 2.48; Zr -0.92 2.67 0.46; Zr -2.67 -0.35 1.28; Ru 2.12 -0.49 -2.14; Zr 0.12 1.50 -2.82"}, "host_atoms_displaced_over_1_Å_at_the_start": {"Ru": 3}, "rise_in_the_cell's_pressure_on_insertion_GPa": 1.03, "estimated_change_at_a_relaxed_volume_eV": {"solution_energy": -0.04, "barrier": -0.03}, "at_the_top": {"neighbours": {"Ru": {"count": 4, "shortest_Å": 2.53, "mean_Å": 2.87}, "Zr": {"count": 6, "shortest_Å": 2.91, "mean_Å": 3.11}}, "charge_e": 1.47, "volume_Å³": 6.6, "moment_μB": 0.0, "atoms_near": "Ru -2.11 -1.39 0.12; Ru -1.10 2.34 -0.78; Zr 0.71 -2.76 -0.59; Zr -0.16 2.10 2.05; Zr 2.72 0.63 0.91; Zr 1.61 1.41 -2.13; Ru -2.37 0.15 -1.90; Ru 2.76 -1.25 -1.06; Ru 1.44 3.03 -0.04; Zr -3.02 1.25 0.84; Zr -1.87 -1.08 2.75"}, "moving_most_across_the_top": "the guest", "at_the_end": {"neighbours": {"Ru": {"count": 6, "shortest_Å": 2.59, "mean_Å": 2.87}, "Zr": {"count": 6, "shortest_Å": 2.84, "mean_Å": 3.11}}, "charge_e": 1.48, "volume_Å³": 6.0, "moment_μB": 0.0}, "jump_Å": 2.6, "neighbours_left_behind": 5, "other_atoms_that_moved_over_1_Å": ["Zr 1.8", "Zr 1.2", "Ru 1.1"], "band": [[0.0, 0.0], [0.1, 0.21], [0.1, 0.2], [0.1, 0.21], [0.3, 0.21], [0.8, 0.47], [1.7], [2.4, 0.64], [2.5, 0.5], [2.5, 0.27], [2.6, -0.05]], "other_bands'_tops_eV": ["0.66", "0.85", "0.89", "1.15", "0.87 (unfinished)"], "moved_with_spin": false, "rise_in_the_cell's_pressure_from_start_to_top_GPa": 0.38}}, {"cell": 3, "solution_energy_eV": {"r²SCAN": 0.73, "PBEsol": 0.59, "RPBE": 0.65}, "barrier_eV": {"PBEsol": 0.47, "RPBE": 0.52}, "top_over_the_element_eV": {"r²SCAN": 1.26, "PBEsol": 1.06, "RPBE": 1.16}, "end_over_start_eV": {"r²SCAN": 0.21, "PBEsol": 0.03, "RPBE": 0.14}, "log10_of_the_hop's_rate_per_s": {"100 °C": {"r²SCAN": 5.7, "PBEsol": 6.6, "RPBE": 5.9, "spread": 0.9}, "400 °C": {"r²SCAN": 9.1, "PBEsol": 9.6, "RPBE": 9.3, "spread": 0.5}}, "in_r²SCAN": {"start's_distance_from_the_void_Å": 1.3, "at_the_start": {"neighbours": {"Ru": {"count": 5, "shortest_Å": 2.59, "mean_Å": 2.8}, "Zr": {"count": 5, "shortest_Å": 2.75, "mean_Å": 2.92}}, "charge_e": 1.46, "volume_Å³": 6.1, "moment_μB": 0.0, "atoms_near": "Ru -0.28 -2.54 -0.43; Ru -1.87 -0.66 -1.71; Zr 0.41 2.59 0.86; Ru 2.47 0.93 1.14; Zr -2.03 -1.42 1.47; Ru -2.26 1.78 0.21; Zr 1.88 -1.92 1.11; Zr -0.93 1.98 -2.05; Ru -1.24 0.82 2.65; Zr 2.56 0.85 -1.46"}, "host_atoms_displaced_over_1_Å_at_the_start": {"Zr": 1}, "rise_in_the_cell's_pressure_on_insertion_GPa": 1.46, "estimated_change_at_a_relaxed_volume_eV": {"solution_energy": -0.07, "barrier": 0.03}, "at_the_top": {"neighbours": {"Ru": {"count": 6, "shortest_Å": 2.58, "mean_Å": 2.97}, "Zr": {"count": 6, "shortest_Å": 2.74, "mean_Å": 3.0}}, "charge_e": 1.47, "volume_Å³": 6.0, "moment_μB": 0.0, "atoms_near": "Ru -1.54 1.19 1.69; Ru -0.36 -2.19 -1.58; Zr 0.45 2.69 -0.26; Zr -2.43 -1.21 0.41; Zr 1.96 -1.97 -0.23; Ru 2.60 0.99 -0.58; Zr 1.48 0.31 -2.64; Ru -2.37 1.99 -0.77; Ru -1.87 -0.38 -2.62; Ru -0.21 -3.10 0.96; Zr -0.36 -1.44 2.96; Zr 2.28 0.62 2.40"}, "moving_most_across_the_top": "the guest", "at_the_end": {"neighbours": {"Ru": {"count": 6, "shortest_Å": 2.73, "mean_Å": 2.97}, "Zr": {"count": 6, "shortest_Å": 2.78, "mean_Å": 2.96}}, "charge_e": 1.47, "volume_Å³": 6.1, "moment_μB": 0.0}, "jump_Å": 2.08, "neighbours_left_behind": 3, "other_atoms_that_moved_over_1_Å": ["Zr 1.5", "Zr 1.0"], "band": [[0.0, 0.0], [0.0, 0.1], [0.3, 0.19], [0.7, 0.44], [1.1, 0.5], [1.7, 0.38], [2.1, 0.22]], "other_bands'_tops_eV": ["0.50", "0.93", "0.82 (to no well)", "1.02 (unfinished)", "1.60 (unfinished)", "1.85 (unfinished)"], "moved_with_spin": false, "rise_in_the_cell's_pressure_from_start_to_top_GPa": -0.38}}], "run_times": ["a search for paths on the learned potential PET-MAD-S 1.6 (101 atoms): 2,730 s on 16 vCPUs (Intel Xeon).", "r²SCAN relaxations and elastic bands in our DFT code, for a guest in a void, 14 runs (101 atoms): 59 to 121 s each on one H100.", "searches for saddles and their ends with a learned potential, and not DFT, 6 runs (101 atoms): 31 to 168 s each on one shared H100.", "searches for lower electronic states, and single points in r²SCAN, PBEsol and RPBE, in our DFT code, 7 runs (100 to 101 atoms): 48 to 136 s each on one H100.", "a search for paths on the learned potential PET-MAD-S 1.6, 2 runs (101 atoms): 1,242 to 1,425 s each on 4 vCPUs (Intel Xeon).", "r²SCAN relaxation of an element's crystal in our DFT code (2 atoms): 7 s on 8 vCPUs (AMD EPYC).", "PBEsol relaxation of an element's crystal in our DFT code (2 atoms): 6 s on 8 vCPUs (AMD EPYC).", "RPBE relaxation of an element's crystal in our DFT code (2 atoms): 7 s on 8 vCPUs (AMD EPYC).", "searches for lower electronic states, and single points in r²SCAN, PBEsol and RPBE, in our DFT code, 2 runs (100 atoms): 42 to 43 s each on one H200."]}